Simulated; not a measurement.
{"formula": "ScPdPtZn", "space_group": "F-43m", "property": "relaxed structure and formation energy", "method": {"name": "r²SCAN", "program": "our DFT code", "known_error": "On alloys and other crystals with few anions or none in our tests, it missed measured formation enthalpies by 0.05 eV per atom and volumes by 1.5% on average. Its competing phases and elements may have used any of our builds. Put on one zero, their energies agreed within 0.13 meV per atom in nine of ten, but about one magnetic run in fifty ended in another state."}, "notes": ["A learned potential took the relaxation's first steps, and DFT finished it. No distortion of lower symmetry was looked for, except any that an order of spins or orbitals brings, so the crystal may be unstable against one.", "The values with spin–orbit coupling rest on a further run, with no atom moved. All the others leave it out. In our tests on six compounds, our DFT code and VASP differed by 0.01 eV per atom on average in the coupling's effect on the formation energy.", "The hull is built from a list of measured and predicted phases of these elements, in the same method. Most of those were relaxed by a learned potential and then loosely by DFT, which in a few left the potential's cell as it was.", "In our tests the cohesive energies of 22 transition metals missed by 0.4 eV per atom on average, and a compound carries its elements' errors in proportion.", "The states at the Fermi level are averaged over about 0.1 eV.", "The formation energy is relative to hcp Sc (ferromagnetic in r²SCAN, unlike the real metal; the moments lower that metal by about 40 meV per Sc atom), fcc Pd (ferromagnetic in r²SCAN, unlike the real metal; the moments lower that metal by about 10 meV per Pd atom), fcc Pt and hcp Zn.", "Our list of phases has no other structure of this formula, so none was compared."], "caution": "Some of these results are doubtful; see the notes after them.", "values": {"formation_energy_eV_per_atom": -0.927, "energy_above_hull_meV_per_atom": 30, "cohesive_energy_eV_per_atom": 4.75, "band_gap_eV": 0.0, "states_at_fermi_level_per_eV_per_atom": 0.49, "unenhanced_sommerfeld_coefficient_mJ_per_K2_per_mol_of_atoms": 1.16, "density_g_per_cm3": 10.84, "volume_Å3_per_atom": 15.77, "magnetic_order": "none", "formation_energy_with_spin_orbit_eV_per_atom": -0.91, "band_gap_with_spin_orbit_eV": 0.0, "states_at_fermi_level_with_spin_orbit_per_eV_per_atom": 0.49, "dimensions_of_bonding": 3, "is_polar": false, "nearest_neighbours_Å": {"Pd–Zn": 2.74, "Pt–Zn": 2.74, "Sc–Pd": 2.74}, "neighbours": {"Sc": "4 Pd at 2.74 Å, 4 Pt at 2.74 Å and 6 Zn at 3.16 Å", "Pd": "4 Zn at 2.74 Å, 4 Sc at 2.74 Å and 6 Pt at 3.16 Å", "Pt": "4 Zn at 2.74 Å, 4 Sc at 2.74 Å and 6 Pd at 3.16 Å", "Zn": "4 Pd at 2.74 Å, 4 Pt at 2.74 Å and 6 Sc at 3.16 Å"}, "lowest_mixture_of_other_formulas": [{"formula": "PdZn", "space_group": "P4/mmm", "share_of_atoms": 0.5, "formation_energy_eV_per_atom": -0.596, "structure_is_from": "the Materials Project"}, {"formula": "ScPt", "space_group": "Cmcm", "share_of_atoms": 0.5, "formation_energy_eV_per_atom": -1.32, "structure_is_from": "OQMD"}], "energy_above_that_mixture_meV_per_atom": 30}, "structure": {"cell": {"a": 6.319}, "sites": [["Sc", "4a", 0, 0, 0], ["Pd", "4c", 0.25, 0.25, 0.25], ["Pt", "4d", 0.75, 0.75, 0.75], ["Zn", "4b", 0.5, 0.5, 0.5]], "relaxed_in": "r²SCAN", "before_relaxation": {"source": "a calculated one from the Alexandria database", "space_group": "F-43m", "cell": {"a": 6.373}, "sites": [["Sc", "4a", 0, 0, 0], ["Pd", "4c", 0.25, 0.25, 0.25], ["Pt", "4d", 0.75, 0.75, 0.75], ["Zn", "4b", 0.5, 0.5, 0.5]]}}, "notes_on_the_results": {"notes": ["In a separate calculation of its elastic constants at 0 K, a strain lowered the structure's energy, so it came out mechanically unstable. These values are for it undistorted.", "The ScPt in the mixture lies 15 meV per atom below a measured form, which is in space group Pm-3m (COD 1523662).", "No lower state came from starting with parallel or opposed spins."]}, "run_times": {"relaxation_and_ground_state": ["The learned potential PET-MAD, first guess at the structure, which DFT may not use (4 atoms): 13 s on 4 vCPUs (AMD EPYC).", "Our DFT code, r²SCAN single point, 7 runs: from 4 s (4 atoms, 5×5×5 k-mesh, spin-polarised) to 17 s (8 atoms, 256 k-points, spin-polarised, light settings) on 4 vCPUs, summing to 69 s.", "Our DFT code, r²SCAN relaxation, 2 runs (4 atoms, 4 steps): 10 s (9×9×9 k-mesh) and 48 s (15×15×15 k-mesh) on 4 vCPUs (Intel Xeon).", "Our DFT code, r²SCAN single point with band energies (4 atoms, 9×9×9 k-mesh, bands at 132 k-points): 7 s on 4 vCPUs (AMD EPYC).", "Our DFT code, r²SCAN single point with density of states (4 atoms, 13×13×13 k-mesh): 13 s on 4 vCPUs (Intel Xeon).", "Our DFT code, r²SCAN+SOC single point with density of states (4 atoms, 13×13×13 k-mesh): 17 s on 16 vCPUs (Intel Xeon).", "Together these used 15 vCPU-minutes."]}}